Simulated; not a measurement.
{"formula": "Na2PbCl6", "space_group": "R-3", "property": "relaxed structure and formation energy", "method": {"name": "r²SCAN+rVV10", "program": "dft", "known_error": "On layered crystals in our tests, it missed measured formation enthalpies by 0.08 eV per atom and volumes by 1.9% on average. Its competing phases and elements may have used any of our builds. Put on one zero, their energies agreed within 0.13 meV per atom in nine of ten, but about one magnetic run in fifty ended in another state."}, "notes": ["The values with spin–orbit coupling rest on a further run, with no atom moved. All the others leave it out. In our tests on four compounds of Pb, formation energies lay 0.12 eV per atom below measured enthalpies on average without the coupling, and 0.03 below with it.", "The hull is built from a list of measured and predicted phases of these elements, in the same method. Most of those were relaxed by a learned potential and then loosely by DFT, which in a few left the potential's cell as it was.", "Without spin–orbit coupling, which lowers free atoms of Tl, Pb, Bi and Po, the cohesive energy is too high.", "The formation energy is relative to bcc Na, fcc Pb and Cl₂ molecules.", "The gap of a halide in r²SCAN+rVV10 is typically 25 to 35% too narrow, by our tests."], "values": {"formation_energy_eV_per_atom": -1.467, "energy_above_hull_meV_per_atom": 21, "cohesive_energy_eV_per_atom": 2.94, "band_gap_eV": 2.1, "gap_is_direct": true, "least_direct_gap_eV": 2.1, "density_g_per_cm3": 3.31, "volume_Å3_per_atom": 25.96, "magnetic_order": "none", "formation_energy_with_spin_orbit_eV_per_atom": -1.443, "band_gap_with_spin_orbit_eV": 2.12, "least_direct_gap_with_spin_orbit_eV": 2.12, "dimensions_of_bonding": 2, "is_polar": false, "nearest_neighbours_Å": {"Pb–Cl": 2.55, "Na–Cl": 2.78}, "neighbours": {"Na": "6 Cl (3 at 2.78 and 3 at 2.81 Å) [NaCl₆ octahedron, angles 80 to 101°]", "Pb": "6 Cl at 2.55 Å [PbCl₆ octahedron]", "Cl": "1 Pb at 2.55 Å and 2 Na at 2.78 and 2.81 Å"}, "shortest_distances_of_other_pairs_Å": {"Na–Pb": 3.96, "Na–Na": 3.97}, "lowest_mixture_of_other_formulas": [{"formula": "NaCl", "space_group": "Fm-3m", "share_of_atoms": 0.444, "formation_energy_eV_per_atom": -2.147, "structure_is_from": "the Materials Project"}, {"formula": "PbCl2", "space_group": "Pnma", "share_of_atoms": 0.333, "formation_energy_eV_per_atom": -1.464, "structure_is_from": "the Materials Project"}, {"formula": "Cl2", "space_group": "Cmce", "share_of_atoms": 0.222, "formation_energy_eV_per_atom": -0.207, "structure_is_from": "the Materials Project"}], "energy_above_that_mixture_meV_per_atom": 21}, "structure": {"cell": {"a": 6.847, "c": 17.263}, "sites": [["Na", "6c", 0, 0, 0.3221], ["Pb", "3a", 0, 0, 0], ["Cl", "18f", 0.0213, 0.317, 0.0838]], "relaxed_in": "r²SCAN+rVV10", "before_relaxation": {"source": "a calculated one, made by putting other elements into a structure from the Materials Project or the Crystallography Open Database and relaxing it with the learned potential PET-OMat", "space_group": "R-3", "cell": {"a": 7.079, "c": 19.601}, "sites": [["Na", "6c", 0, 0, 0.3336], ["Pb", "3a", 0, 0, 0], ["Cl", "18f", 0.0004, 0.3023, 0.074]]}}, "notes_on_the_results": {"notes": ["DFT reaches this structure both by itself and after a learned potential has taken the relaxation's first steps. No distortion of lower symmetry was looked for, except any that an order of spins or orbitals brings, so the crystal may be unstable against one.", "Through its 6 Cl, Na shares edges with 3 Na and 3 Pb. Through its 6 Cl, Pb shares edges with 6 Na.", "The strongest bonds, judged by their lengths, form layers, and the shortest contact between those is Cl–Cl at 3.66 Å.", "Another structure of this formula, one from Alexandria in space group Pnnm, lies 6 meV per atom above the crystal.", "No moments survive from a start with parallel spins.", "The band gap is direct, at Γ."]}, "run_times": {"relaxation_and_ground_state": ["r²SCAN+rVV10 single point, 3 runs (9 atoms): from 4 s (3×3×3 k-mesh) to 18 s (50 k-points, spin-polarised) on 4 vCPUs, summing to 28 s.", "r²SCAN+rVV10 relaxation, 4 runs (9 atoms): from 8 s (6×6×6 k-mesh, 2 steps) to 12 s (50 k-points, 7 steps) on 4 vCPUs, summing to 38 s.", "r²SCAN+rVV10 single point with band energies, 2 runs (9 atoms, 50 k-points): 6 s (bands at 4 k-points) and 18 s (bands at 40 k-points) on 4 vCPUs (Intel Xeon).", "r²SCAN+rVV10+SOC single point with band energies (9 atoms, 3×3×3 k-mesh, bands at 9 k-points): 10 s on 4 vCPUs (Intel Xeon 6975P-C).", "Together these used 6.7 vCPU-minutes."]}}